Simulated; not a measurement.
{"formula": "AgCr(SO4)2", "space_group": "C2/m", "property": "electronic permittivity and Born charges", "method": {"name": "HSE06 perturbation theory, with the ions held, on the structure from r²SCAN+U (U = 1 eV on Cr), in its magnetic order and averaged over that order's domains", "program": "dft", "known_error": "In our tests of HSE06 on 15 magnetic insulators, beside four in which it gave no value or didn't finish, the electronic permittivity was typically 6% from the measured one, and no crystal's mean error was much over 10%, except in two compounds of Eu, whose values were 20 and 51% too high."}, "notes": ["The indices and the reflectance, at normal incidence, hold well below the gap and above the vibrations, and the polarisability is by Clausius and Mossotti's relation. A single permittivity is a mean over directions, and the single index and the reflectance follow from the mean electronic permittivity. The principal indices are listed lowest first, and the birefringence is their spread.", "Tensors have x along a and y in the plane of a and b, and a Born tensor is that of the atom at its site's listed position, with a row for each direction of the field. An element's sites are numbered in the structure's order.", "The structure's stability wasn't tested in HSE06.", "The remaining notes are on the crystal's structure and ground state.", "In our tests on oxides, the gap in r²SCAN with a U missed measured ones by 0.5 eV on average, and was about as often too wide as too narrow.", "r²SCAN+U can choose the wrong magnetic order, or give one to a crystal that really has none."], "values": {"electronic_permittivity": 3.0, "refractive_index": 1.73, "principal_refractive_indices": [1.698, 1.744, 1.752], "birefringence": 0.054, "reflectance_below_the_gap": 0.072, "electronic_polarisability_Å3_per_formula_unit": 14.3, "electronic_permittivity_tensor": [[3.01, 0, -0.06], [0, 3.07, 0], [-0.06, 0, 2.92]], "born_charges_e": [{"site": "Ag", "mean": 1.45, "tensor": [[1.42, 0, 0.03], [0, 1.23, 0], [-0.24, 0, 1.71]]}, {"site": "Cr", "mean": 3.58, "tensor": [[3.8, 0, -0.51], [0, 3.95, 0], [0.46, 0, 3.0]]}, {"site": "S", "mean": 4.2, "tensor": [[4.2, 0, 0.52], [0, 4.79, 0], [-0.35, 0, 3.62]]}, {"site": "O1", "mean": -1.68, "tensor": [[-2.61, 0, -1.22], [0, -0.94, 0], [-0.85, 0, -1.5]]}, {"site": "O2", "mean": -1.42, "tensor": [[-1.37, 0, 0.43], [0, -1.05, 0], [0.58, 0, -1.83]]}, {"site": "O3", "mean": -1.81, "tensor": [[-1.42, -0.98, 0.25], [-0.97, -2.69, 0.52], [0.25, 0.48, -1.32]]}]}, "structure": {"cell": {"a": 7.998, "b": 5.16, "c": 7.249, "beta": 91.18}, "sites": [["Ag", "2a", 0, 0, 0], ["Cr", "2c", 0, 0, 0.5], ["S", "4i", 0.3597, 0, 0.7135], ["O", "4i", 0.2401, 0, 0.5556], ["O", "4i", 0.2852, 0, 0.893], ["O", "8j", 0.0305, 0.2657, 0.3044]], "relaxed_in": "r²SCAN+U (U = 1 eV on Cr)", "starting_structure": "a calculated one from the Materials Project"}, "ground_state": {"method": "r²SCAN+U", "program": "dft", "energy_above_hull_meV_per_atom": 0, "magnetic_order": "antiferromagnetic"}, "run_times": {"this_property": ["HSE06 single point (24 atoms, 16 k-points, spin-polarised): 52 s on 16 vCPUs (Intel Xeon).", "HSE06 DFPT permittivity and Born charges with their ground state (24 atoms, 16 k-points, further k-points of its own for the field's response, spin-polarised): 4.1 min on 32 vCPUs (Intel Xeon).", "Together these used 2.4 vCPU-hours."]}}